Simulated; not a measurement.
{"formula": "SrBi2PdO6", "space_group": "R3", "property": "band gap under pressure", "method": {"name": "r²SCAN, from cells of slightly less and more volume with the shape and atoms relaxed, at 0 K", "program": "dft", "known_error": "In our tests of r²SCAN on nine mostly stiff crystals without moments, the gap's dE/d ln V was on average 1.0 eV from the measured one and its dE/dP 7 meV per GPa, though a soft crystal's error per GPa can be many times that."}, "notes": ["The slopes leave out spin–orbit coupling, which can change them.", "The remaining notes are on the crystal's structure and ground state.", "In our tests on compounds of Rh, Ir, Pd, Pt or Au with oxygen or a halogen, the gap in r²SCAN was typically 30 to 50% narrower than HSE06's, which may itself be too wide."], "caution": "Some of these results are doubtful; see the notes after them.", "values": {"gap_slope_with_pressure_meV_per_GPa": 2.3, "gap_slope_with_log_volume_eV": -0.21, "least_direct_gap_slope_with_log_volume_eV": -1.29, "hydrostatic_bulk_modulus_GPa": 91.1}, "structure": {"cell": {"a": 5.918, "c": 14.799}, "sites": [["Sr", "3a", 0, 0, 0], ["Bi", "3a", 0, 0, 0.2205], ["Bi", "3a", 0, 0, 0.7302], ["Pd", "3a", 0, 0, 0.5226], ["O", "9b", 0.015, 0.7527, 0.6083], ["O", "9b", 0.0598, 0.333, 0.1199]], "relaxed_in": "r²SCAN", "starting_structure": "a calculated one from the Alexandria database"}, "ground_state": {"method": "r²SCAN", "program": "dft", "energy_above_hull_meV_per_atom": 126, "band_gap_eV": 1.29, "band_gap_with_spin_orbit_eV": 1.23, "magnetic_order": "none"}, "notes_on_the_results": {"notes": ["With 2% less and more volume (steps of 0.02 in ln V), and the shape and atoms relaxed, the pressure changes by +1.92 and −1.72 GPa, which is a bulk modulus of 91.1 GPa. Each 1% of volume changes a by 0.18% and c by 0.64%.", "The r²SCAN gap changes by +6 meV when squeezed and by −3 meV when stretched, so dE/d ln V is −0.21 eV and dE/dP is 2.3 meV per GPa. The two sides differ, so that slope is rough.", "The least direct gap changes by +29 meV when squeezed and by −23 meV when stretched, so its dE/d ln V is −1.29 eV and its dE/dP is 14.1 meV per GPa.", "In this method a strain lowers the structure's energy, so it is mechanically unstable, and these results are for it with its symmetry kept.", "A slope of under 1 eV in the volume is within the method's error, so even its sign is unsure."]}, "run_times": {"this_property": ["r²SCAN relaxation in a fixed cell, 7 runs (10 atoms, 320 k-points): from 14 s (3 steps) to 36 s (5 steps) on 16 vCPUs (Intel Xeon), summing to 2.7 min.", "r²SCAN single point with band energies, 3 runs (10 atoms, 4×4×4 k-mesh, bands at 43 k-points): 17 to 18 s each on 4 vCPUs (Intel Xeon), summing to 53 s.", "Together these used 46 vCPU-minutes."]}}